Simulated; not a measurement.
{"formula": "Sc6CN2", "space_group": "C2/m", "property": "pair of antisites", "of": {"defect": "C and N on each other's sites", "charge": 0}, "method": {"name": "r²SCAN supercell, relaxed in a fixed cell", "program": "dft", "known_error": "It wasn't checked against measurement; in our tests larger cells changed it by up to 0.52 eV, and may change it by more where the two atoms aren't neighbours or leave their sites."}, "notes": ["Two nearby atoms of unlike elements, from among C and N, were exchanged in a supercell of 54 atoms that repeats every 9.8 Å, and all atoms were relaxed in the fixed cell."], "caution": "Some of these results are doubtful; see the notes after them.", "structure": {"cell": {"a": 14.286, "b": 3.256, "c": 6.57, "beta": 104.06}, "sites": [["Sc", "4i", 0.1626, 0, 0.0983], ["Sc", "4i", 0.1722, 0, 0.5711], ["Sc", "4i", 0.4947, 0, 0.7598], ["C", "2a", 0, 0, 0], ["N", "4i", 0.3315, 0, 0.6635]], "relaxed_in": "r²SCAN", "starting_structure": "a calculated one from the Alexandria database"}, "values": {"energy_to_exchange_two_nearby_atoms_eV": -0.08}, "ground_state": {"method": "r²SCAN", "program": "dft", "energy_above_hull_meV_per_atom": 22, "magnetic_order": "none"}, "notes_on_the_results": {"notes": ["The pair is C–N (3.28 Å), whose exchange takes −0.08 eV. Since that is below zero, the crystal is lower with some atoms exchanged than in this order.", "The mean distance to the atoms that were nearest to each site goes from 2.26 to 2.24 Å with N on C's site (6 Sc) and from 2.24 to 2.26 Å with C on N's site (6 Sc).", "A learned potential (PET-OMat) gave DFT its first guess, and found no other low minimum by pushing the atoms around this pair, leaving aside any in which it goes back. The relaxation kept any symmetry that the pair has, which may be all that stops its atoms from going back."]}, "run_times": {"this_property": ["The learned potential PET-OMat, relaxations of a supercell with an antisite pair (54 atoms, 1 defect position): 20 s on 16 vCPUs (Intel Xeon).", "r²SCAN relaxation in a fixed cell, 2 runs (54 atoms, 18 k-points, 3 steps): 40 to 49 s each on 16 vCPUs (Intel Xeon).", "r²SCAN single point, 3 runs (54 atoms): from 4.1 min (180 k-points) to 4.6 min (18 k-points, spin-polarised) on 16 vCPUs (Intel Xeon), summing to 13 min.", "r²SCAN single point, 2 runs (9 atoms): 10 s (108 k-points) and 52 s (1,080 k-points) on 4 vCPUs (Intel Xeon).", "Together these used 4.0 vCPU-hours.", "Its runs, timed or not, include those on the perfect crystal."]}}